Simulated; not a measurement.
{"formula": "Sr2Au3InGe4", "space_group": "P-4m2", "property": "surface energy and work function", "of": {"face": "(0 0 1)", "termination": "half a plane of AuIn, with Ge at 1.62 Å beneath it as cut"}, "method": {"name": "r²SCAN on a slab", "program": "dft", "known_error": "In our r²SCAN tests, work functions were 0.2 eV too low on average and up to 0.7 (37 faces of 16 crystals), and five elements' mean surface energies within 21% of measurement; compounds' are untested."}, "notes": ["The surface stress is rough: in our test on one face of a metal, it went from 0.8 to 1.9 N/m with the mesh and the thickness.", "The cut leaves half of one plane on each side, and a face that ends in a whole plane can have very different values.", "The slab is bare and stoichiometric. A learned potential (PET-OMat) chose its cut and starting positions, from which r²SCAN relaxed it. A reconstruction may have been missed, and no other thickness was tried.", "The values leave out spin–orbit coupling."], "values": {"surface_energy_J_per_m2": 1.07, "work_function_eV": 4.25, "tensile_surface_stress_averaged_over_directions_N_per_m": -0.3, "outer_atoms_move_out_from_slab_middle_A": {"Au": -0.76, "In": -0.46}}, "structure": {"cell": {"a": 4.461, "c": 11.123}, "sites": [["Sr", "2g", 0, 0.5, 0.2604], ["Au", "1a", 0, 0, 0], ["Au", "2g", 0, 0.5, 0.6274], ["In", "1b", 0.5, 0.5, 0], ["Ge", "1c", 0.5, 0.5, 0.5], ["Ge", "1d", 0, 0, 0.5], ["Ge", "2g", 0, 0.5, 0.8547]], "relaxed_in": "r²SCAN", "starting_structure": "a calculated one from the Alexandria database", "slab": {"atoms": 20, "thickness_A": 11.1, "surface_cell": {"a": 6.31, "b": 6.31, "gamma": 90.0}}}, "ground_state": {"method": "r²SCAN", "program": "dft", "energy_above_hull_meV_per_atom": 29, "magnetic_order": "none"}, "notes_on_the_results": {"notes": ["The cut breaks 10.0 Au–Ge (2.75 Å), 10.0 Au–In (3.15 Å), 10.0 In–Ge (2.75 Å), 10.0 Sr–Au (3.66 Å) and 10.0 Sr–In (3.66 Å) bonds per nm², for the two new faces together.", "Another cut of this face gives 1.1 J/m², as the mean of its two sides.", "Another cut of this face gives 1.02 J/m², as the mean of its two sides.", "Another cut of this face gives 1.05 J/m², as the mean of its two sides."]}, "run_times": {"this_property": ["The learned potential PET-OMat, first guess at the structure, which DFT may not use (10 atoms): 9 s on 4 vCPUs (AMD EPYC).", "The learned potential PET-OMat, screening and relaxations of candidate slabs, 3 runs (at most 112 atoms): from 31 s (1 face) to 3.2 min (13 faces) on 16 vCPUs, summing to 4.4 min.", "r²SCAN relaxation in a fixed cell, 6 runs (cell with vacuum): from 24 s (10 atoms, 81 k-points, 5 steps) to 2.7 min (40 atoms, 18 k-points, 6 steps) on 16 vCPUs (Intel Xeon), summing to 8.0 min.", "r²SCAN single point, 9 runs: from 12 s (10 atoms, 1,014 k-points) to 2.1 min (10 atoms, 1,080 k-points) on 16 vCPUs, summing to 8.8 min.", "r²SCAN single point (10 atoms, 169 k-points, cell with vacuum): 76 s on 4 vCPUs (Intel Xeon).", "Together these used 5.7 vCPU-hours.", "These runs were for 6 cuts of its faces together."]}}